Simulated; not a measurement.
{"formula": "Ca2PtCu2", "space_group": "Immm", "property": "optical response and colour of a metal", "method": {"name": "r²SCAN", "program": "dft", "known_error": "In our tests on 21 metals, its reflectance near 633 nm missed the measured one by 4 percentage points in the median, but by 19 to 28 in copper, TiN and AuAl₂, and in an earlier test by 38 in VN."}, "notes": ["The spectrum is that of independent particles, without local fields or spin–orbit coupling. The free electrons' damping isn't calculated, but taken as 0.1 eV. The transitions between bands are smeared by 0.1 eV, and their lifetimes, which would smooth peaks and dips, are left out.", "A reflectance is a flat surface's at normal incidence, and the colour is that of its mirror reflection in daylight. They and ε are means over polarisations. The film is free-standing and has that mean ε, and the sunlight is AM1.5G. The sphere is far smaller than the wavelength, and a value for a range is a mean over photon energy. The dip is the lowest clear local minimum from 390 to 750 nm, and its place is only rough.", "r²SCAN puts the filled d bands of Cu too high, so any transitions from them begin too low, in a true metal by some tenths of an eV.", "The lowest plasmon is taken as the first energy at which ε₁ rises through zero with an ε₂ under 2, or under 5 if that zero is sharp. The strongest peak of energy loss can lie far higher. Over 8 eV ε₁ often grazes zero, so the plasmon can be many eV wide, and another zero could have counted. Its energy hasn't been tested against measurement."], "values": {"unscreened_plasma_energy_of_free_electrons_eV": 5.09, "least_unscreened_plasma_energy_over_polarisations_eV": 4.04, "polarisation_of_plasmon_and_onset": "along a", "lowest_plasmon_eV": 8.72, "interband_onset_eV": null, "reflectance_percent": {"450 nm": 46, "550 nm": 44, "633 nm": 51, "650 nm": 52}, "permittivity_at_633_nm": {"ε1": -4.6, "ε2": 9.1}, "dip_in_reflectance": {"wavelength_nm": 560, "reflectance_percent": 44}, "interband_ε2": {"0.5 eV": 39, "0.75 eV": 25, "1 eV": 13, "1.25 eV": 15, "1.5 eV": 14, "2 eV": 8.4, "3 eV": 9.5, "5 eV": 4.8}, "plasmonic_quality_−ε1/ε2_at_633_nm": 0.51, "colour_CIELAB": {"L*": 73, "a*": 3, "b*": 0, "C*": 3}, "sunlight_absorbed_by_an_opaque_piece_percent": 42, "daylight_through_a_10_nm_film_percent": 44, "width_of_hyperbolic_range_eV": 0.0, "absorption_of_a_small_sphere_in_water_um2_per_um3": {"400 to 700 nm": 22, "700 to 1350 nm": 9.4}, "mean_interband_ε2_from_800_to_2500_nm": 19}, "structure": {"cell": {"a": 4.514, "b": 4.996, "c": 8.776}, "sites": [["Ca", "4i", 0, 0, 0.3076], ["Pt", "2b", 0, 0.5, 0.5], ["Cu", "4g", 0, 0.2528, 0]], "relaxed_in": "r²SCAN", "starting_structure": "a calculated one from the Alexandria database"}, "ground_state": {"method": "r²SCAN", "program": "dft", "energy_above_hull_meV_per_atom": 48, "magnetic_order": "none"}, "notes_on_the_results": {"notes": ["The free electrons' plasma energy is 5.09 eV (6.1 along a, 4.9 along b and 4.0 along c). The plasmon is given for light polarised along a, where the crystal conducts best. That polarisation's ε₁ first rises through zero at 7.13 eV, but with an ε₂ of 2.2 that is too damped to count as a plasmon. With such a loss a zero counts only if its width is under a fifth of its energy, and this one's width is 4.80 eV. The lowest zero that is sharp, or has little loss, is the plasmon at 8.72 eV.", "Up to 8 eV, the mean ε₂ of the transitions between bands has a local peak of 9.9 at 3.1 eV. For light polarised along a, the ε₂ of the transitions between bands is already over 1 at 0.3 eV, the lowest energy that is looked at, so no onset is given. A clear window, in which it stays under 1 just above the plasmon, is looked for only where the plasmon lies under 5 eV.", "At 633 nm, by axis, ε is −6.9 + 8.4i along a, −10 + 14i along b and 3.1 + 5.3i along c. Depending on the polarisation, it reflects 62% along a, 66% along b and 25% along c, a contrast of 41 points.", "The absorption of a small sphere of it in water has no strong, clear peak between 0.5 and 5 eV, but rises to 95 μm² per μm³ by 5 eV. The sphere's plasmon needs ε₁ near −3.5 and a small ε₂.", "From 1.55 eV to 3.20 eV, ε₁ is negative for one polarisation and positive for another, and that is the widest of several such stretches. But to count as hyperbolic it has to be larger in size than ε₂ in both, and no such range is 0.05 eV wide. Within that stretch it comes nearest at 2.40 eV, where ε is −6.5 + 9.0i along a, −4.1 + 11i along b and 6.3 + 4.7i along c."]}, "run_times": {"this_property": ["r²SCAN single point with independent-particle optics (5 atoms, 600 k-points, 84 bands, k·p interpolation between the k-points): 75 s on 4 vCPUs (AMD EPYC)."]}}